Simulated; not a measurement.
{"formula": "Au3SnBi3", "space_group": "R-3", "property": "relaxed structure and formation energy", "method": {"name": "r²SCAN+rVV10", "program": "our DFT code"}, "notes": ["A learned potential took the relaxation's first steps, and DFT finished it. No distortion of lower symmetry was looked for, except any that an order of spins or orbitals brings, so the crystal may be unstable against one.", "The values with spin–orbit coupling rest on a further run, with no atom moved. All the others leave it out. In our tests on six compounds, our DFT code and VASP differed by 0.01 eV per atom on average in the coupling's effect on the formation energy.", "The hull is built from a list of measured and predicted phases of these elements, in the same method. Most of those were relaxed by a learned potential and then loosely by DFT, which in a few left the potential's cell as it was.", "In our tests the cohesive energies of 22 transition metals missed by 0.4 eV per atom on average, and a compound carries its elements' errors in proportion.", "Without spin–orbit coupling, which lowers free atoms of Tl, Pb, Bi and Po, the cohesive energy is too high.", "The states at the Fermi level are averaged over about 0.1 eV.", "The formation energy is relative to fcc Au, grey Sn and rhombohedral Bi.", "Our list of phases has no other structure of this formula, so none was compared."], "values": {"formation_energy_eV_per_atom": 0.051, "energy_above_hull_meV_per_atom": 94, "cohesive_energy_eV_per_atom": 3.17, "band_gap_eV": 0.0, "states_at_fermi_level_per_eV_per_atom": 0.41, "unenhanced_sommerfeld_coefficient_mJ_per_K2_per_mol_of_atoms": 0.98, "density_g_per_cm3": 12.16, "volume_Å3_per_atom": 26.08, "magnetic_order": "none", "formation_energy_with_spin_orbit_eV_per_atom": 0.066, "band_gap_with_spin_orbit_eV": 0.0, "states_at_fermi_level_with_spin_orbit_per_eV_per_atom": 0.42, "dimensions_of_bonding": 3, "is_polar": false, "nearest_neighbours_Å": {"Au–Bi": 2.81, "Au–Sn": 2.85}, "neighbours": {"Au": "5 Bi at 2.81 to 3.60 Å, 1 Au at 2.82 Å and 2 Sn at 2.85 and 2.93 Å", "Sn": "6 Au (3 at 2.85 and 3 at 2.93 Å)", "Bi": "5 Au at 2.81 to 3.60 Å"}, "shortest_distances_of_other_pairs_Å": {"Bi–Bi": 3.69, "Sn–Bi": 3.7}, "lowest_mixture_of_other_formulas": [{"formula": "Au2SnBi", "space_group": "Pmmn", "share_of_atoms": 0.571, "formation_energy_eV_per_atom": -0.073, "structure_is_from": "Alexandria"}, {"formula": "AuBi2", "space_group": "Pa-3", "share_of_atoms": 0.429, "formation_energy_eV_per_atom": -0.003, "structure_is_by_analogy": true}], "energy_above_that_mixture_meV_per_atom": 94}, "structure": {"cell": {"a": 8.669, "c": 16.829}, "sites": [["Au", "18f", 0.0171, 0.4305, 0.073], ["Sn", "6c", 0, 0, 0.3125], ["Bi", "18f", 0.0432, 0.7784, 0.0973]], "relaxed_in": "r²SCAN+rVV10", "before_relaxation": {"source": "a calculated one from the Alexandria database", "space_group": "R-3", "cell": {"a": 8.67, "c": 17.341}, "sites": [["Au", "18f", 0.0023, 0.409, 0.0743], ["Sn", "6c", 0, 0, 0.3278], ["Bi", "18f", 0.0202, 0.7624, 0.0955]]}}, "notes_on_the_results": {"notes": ["No lower state came from starting with parallel spins."], "on_the_method": {"known_error": "On compounds with a large volume per atom in our tests, it missed measured formation enthalpies by 0.06 eV per atom and volumes by 1.7% on average. Its competing phases and elements may have used any of our builds. Put on one zero, their energies agreed within 0.13 meV per atom in nine of ten, but about one magnetic run in fifty ended in another state."}}, "run_times": {"relaxation_and_ground_state": ["The learned potential PET-MAD, first guess at the structure, which DFT may not use (14 atoms): 13 s on 4 vCPUs (AMD EPYC).", "Our DFT code, r²SCAN+rVV10 single point, 2 runs (14 atoms): 10 s (80 k-points, light settings) and 24 s (3×3×3 k-mesh, spin-polarised) on 4 vCPUs.", "Our DFT code, r²SCAN+rVV10 single point, 3 runs (14 atoms): from 8 s (80 k-points, spin-polarised, light settings) to 19 s (324 k-points) on 16 vCPUs (Intel Xeon), summing to 37 s.", "Our DFT code, r²SCAN+rVV10 relaxation (14 atoms, 5×5×5 k-mesh, 7 steps): 29 s on 16 vCPUs (Intel Xeon).", "Our DFT code, r²SCAN+rVV10 single point with band energies (14 atoms, 162 k-points, bands at 112 k-points): 29 s on 16 vCPUs (Intel Xeon).", "Our DFT code, r²SCAN+rVV10 single point with density of states (14 atoms, 4×4×4 k-mesh, 8×8×8 k-mesh for the density of states): 16 s on 16 vCPUs (Intel Xeon).", "Our DFT code, r²SCAN+rVV10+SOC single point with density of states (14 atoms, 4×4×4 k-mesh, 8×8×8 k-mesh for the density of states): 67 s on 16 vCPUs (Intel Xeon).", "Together these used 51 vCPU-minutes."]}}